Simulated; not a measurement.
{"material": "Cu(111) on YF₃(010) (β-YF₃ structure)", "family": "metal films on oxides and halides", "design": {"metal": "Cu(111)", "substrate": "YF3(010)"}, "interface": "Cu(111) on YF₃(010) (β-YF₃ structure)", "metal_structure": "fcc", "model": "A clean film on a clean face, at 0 K. It is strained to a common cell with at least six of its atoms to a layer, and never to a smaller one or a multiple of that, even where the two lattices match, so it usually meets the face at many different sites. The work of adhesion is the work to part them, or twice the metal's surface energy if that is less. The contact angle follows from it by the Young–Dupré equation.", "method": "r²SCAN+rVV10 with PAW at 450 eV, in the DFT code. The learned potential PET-MAD searched for the face's reconstruction and the film's placing, and DFT relaxed the lowest that it found, with the ceramic's lower half held and the film's outer layers rigid. There is no dipole correction. Each material's crystal and surface energy, and an insulator's band edges, were calculated once beforehand, and aren't among this design's timed runs.", "check_against_measurements": {"summary": "The work of adhesion was compared with published wetting, mostly read at second hand (Harding 1970, Ogino 1973, Li 1992, Gladkikh 2015, and others). Nearly all is of liquid drops, whose works were divided by 0.78, the median ratio of the liquids' measured tensions to the calculated surface energies. On 46 pairs, changes were 0.73 J/m² off, against 0.84 for predicting none, but changes of substrate alone were no better than predicting none, and Fe, Co and Ni on silica came out about 1 J/m² too low. So the least change is supported only for a change of metal. A single contact angle, fitted to all pairs, does better, at 0.60. Pairs that reacted in the laboratory were left out, though some are allowed here, such as Ti on MgO. The angle was not scored, and the height and the barrier are unchecked. Three pairs that were found later, on Y₂O₃ and BaTiO₃, were missed by 0.4 to 0.6 J/m², and leave those figures nearly as they are. Only 16 of the listed crystals were compared, so the rest are unchecked, as are films of Sb, Bi and compounds.", "properties": {"work of adhesion": {"bar": "missed, with an error in a change of 0.73 J/m² where at most 0.45 was allowed, and 73% of signs right where 80% were needed", "least_change_taken_as_resolved": "0.8 J/m²"}}, "failed": {"a work of adhesion's change between two substrates": "an error in a change of 0.68 J/m², against a bar of 0.45 and 0.60 for predicting no change"}}, "work_of_adhesion_J_per_m2": 0.39, "work_to_part_J_per_m2": 0.39, "work_to_part_before_sides_relax_J_per_m2": 0.41, "work_to_part_by_PET_MAD_J_per_m2": 0.22, "contact_angle_degrees": 142, "metal_surface_energy_J_per_m2": 1.85, "ceramic_surface_energy_mean_of_both_faces_J_per_m2": 0.81, "first_layer_above_highest_ceramic_atom_angstrom": 2.44, "first_layer_to_nearest_ceramic_atom": {"Cu–F": {"least_angstrom": 2.47, "mean_angstrom": 2.9}, "Cu–Y": {"least_angstrom": 3.73, "mean_angstrom": 3.98}}, "in_the_top_angstrom_of_a_cell_of_the_bare_face": "2 F", "area_angstrom2": 55.3, "film_principal_strains": [0.0111, -0.0033], "angle_as_laid_between_film_shortest_in_plane_bond_and_face_shortest_repeat_degrees": 30.4, "k_mesh": [6, 2, 1], "electron_barrier_with_HSE06_edges_eV": 3.97, "ceramic_HSE06_gap_on_its_mesh_eV": 10.32, "barrier_range_over_the_middle_atoms_eV": 0.05, "barrier_definition": "The bulk's HSE06 conduction edge, lined up on the electrostatic potential at the slab's middle atoms, less the slab's r²SCAN+rVV10 Fermi level. The range is the span of those atoms' line-ups. That span is between single sites of a thin, relaxed slab, and isn't the mean's error. In 173 test designs the innermost atoms alone moved the mean by at most about 0.25 eV.", "bulk_HSE06_and_r2SCAN_edges_seconds_on_16_CPUs": 31, "crystals": ["YF₃ is indexed in Pnma, with a = 6.364 Å, b = 6.838 Å, c = 4.347 Å, as DFT relaxed it. It started from the Crystallography Open Database's entry 4124705, which PET-MAD relaxed first."], "structure_relaxed_by_PET_MAD": {"cell_angstrom": [[4.347, 0.0, 0.0], [0.0, 12.729, 0.0], [0.0, 0.0, 32.342]], "elements": ["F", "F", "F", "F", "Y", "Y", "Y", "Y", "F", "F", "F", "F", "F", "F", "F", "F", "F", "F", "F", "F", "Y", "Y", "Y", "Y", "F", "F", "F", "F", "F", "F", "F", "F", "F", "F", "F", "F", "Y", "Y", "Y", "Y", "F", "F", "F", "F", "F", "F", "F", "F", "F", "F", "F", "F", "Y", "Y", "Y", "Y", "F", "F", "F", "F", "F", "F", "F", "F", "Cu", "Cu", "Cu", "Cu", "Cu", "Cu", "Cu", "Cu", "Cu", "Cu", "Cu", "Cu", "Cu", "Cu", "Cu", "Cu", "Cu", "Cu", "Cu", "Cu", "Cu", "Cu", "Cu", "Cu", "Cu", "Cu", "Cu", "Cu", "Cu", "Cu", "Cu", "Cu", "Cu", "Cu", "Cu", "Cu", "Cu", "Cu", "Cu", "Cu"], "positions_angstrom": [[3.74, 1.011, 5.5], [3.74, 7.376, 5.5], [2.777, 4.194, 5.5], [2.777, 10.558, 5.5], [3.997, 5.563, 6.757], [3.997, 11.927, 6.757], [2.52, 2.38, 6.757], [2.52, 8.745, 6.757], [0.452, 3.318, 6.714], [0.452, 9.683, 6.714], [1.718, 0.136, 6.714], [1.718, 6.5, 6.714], [2.73, 4.236, 8.074], [2.73, 10.6, 8.074], [3.788, 1.054, 8.074], [3.788, 7.418, 8.074], [1.644, 2.139, 8.891], [1.644, 8.503, 8.891], [0.527, 5.321, 8.892], [0.527, 11.685, 8.892], [0.281, 0.831, 10.19], [0.281, 7.196, 10.19], [1.89, 4.013, 10.19], [1.89, 10.378, 10.19], [3.969, 3.042, 10.198], [3.969, 9.407, 10.198], [2.55, 6.225, 10.198], [2.55, 12.589, 10.198], [0.514, 5.308, 11.468], [0.514, 11.672, 11.468], [1.66, 2.126, 11.468], [1.66, 8.49, 11.468], [3.844, 1.044, 12.384], [3.842, 7.411, 12.381], [2.679, 4.225, 12.379], [2.678, 10.59, 12.386], [4.082, 5.507, 13.615], [4.082, 11.87, 13.623], [2.434, 2.322, 13.619], [2.435, 8.69, 13.623], [0.373, 3.296, 13.657], [0.371, 9.663, 13.662], [1.803, 0.112, 13.659], [1.804, 6.479, 13.658], [2.703, 4.199, 14.952], [2.703, 10.567, 14.974], [3.813, 1.021, 14.967], [3.82, 7.39, 14.958], [1.626, 2.104, 15.807], [1.628, 8.478, 15.81], [0.544, 5.292, 15.796], [0.542, 11.658, 15.804], [0.295, 0.802, 17.083], [0.308, 7.157, 17.073], [1.87, 3.985, 17.062], [1.854, 10.347, 17.085], [3.918, 3.035, 17.163], [3.92, 9.39, 17.187], [2.62, 6.201, 17.148], [2.574, 12.59, 17.18], [0.62, 5.33, 18.378], [0.524, 11.679, 18.358], [1.589, 2.178, 18.39], [1.607, 8.468, 18.383], [3.786, 1.47, 20.736], [1.626, 0.198, 20.743], [3.746, 4.022, 20.731], [1.601, 2.734, 20.638], [3.753, 6.591, 20.724], [1.59, 5.303, 20.662], [3.784, 9.134, 20.741], [1.599, 7.875, 20.639], [3.795, 11.666, 20.668], [1.632, 10.408, 20.75], [0.91, 1.494, 22.741], [3.084, 0.203, 22.747], [0.909, 4.025, 22.714], [3.066, 2.756, 22.743], [0.908, 6.581, 22.714], [3.07, 5.304, 22.742], [0.908, 9.111, 22.745], [3.064, 7.85, 22.741], [0.896, 11.669, 22.758], [3.087, 10.404, 22.749], [2.373, 1.485, 24.786], [0.2, 0.212, 24.786], [2.373, 4.03, 24.786], [0.2, 2.758, 24.786], [2.373, 6.576, 24.786], [0.2, 5.303, 24.786], [2.373, 9.122, 24.786], [0.2, 7.849, 24.786], [2.373, 11.668, 24.786], [0.2, 10.395, 24.786], [3.822, 1.485, 26.842], [1.648, 0.212, 26.842], [3.822, 4.03, 26.842], [1.648, 2.758, 26.842], [3.822, 6.576, 26.842], [1.648, 5.303, 26.842], [3.822, 9.122, 26.842], [1.648, 7.849, 26.842], [3.822, 11.668, 26.842], [1.648, 10.395, 26.842]]}, "structure_relaxed_by_DFT": {"cell_angstrom": [[4.347, 0.0, 0.0], [0.0, 12.729, 0.0], [0.0, 0.0, 32.342]], "elements": ["F", "F", "F", "F", "Y", "Y", "Y", "Y", "F", "F", "F", "F", "F", "F", "F", "F", "F", "F", "F", "F", "Y", "Y", "Y", "Y", "F", "F", "F", "F", "F", "F", "F", "F", "F", "F", "F", "F", "Y", "Y", "Y", "Y", "F", "F", "F", "F", "F", "F", "F", "F", "F", "F", "F", "F", "Y", "Y", "Y", "Y", "F", "F", "F", "F", "F", "F", "F", "F", "Cu", "Cu", "Cu", "Cu", "Cu", "Cu", "Cu", "Cu", "Cu", "Cu", "Cu", "Cu", "Cu", "Cu", "Cu", "Cu", "Cu", "Cu", "Cu", "Cu", "Cu", "Cu", "Cu", "Cu", "Cu", "Cu", "Cu", "Cu", "Cu", "Cu", "Cu", "Cu", "Cu", "Cu", "Cu", "Cu", "Cu", "Cu", "Cu", "Cu"], "positions_angstrom": [[3.74, 1.011, 5.5], [3.74, 7.376, 5.5], [2.777, 4.194, 5.5], [2.777, 10.558, 5.5], [3.997, 5.563, 6.757], [3.997, 11.927, 6.757], [2.52, 2.38, 6.757], [2.52, 8.745, 6.757], [0.452, 3.318, 6.714], [0.452, 9.683, 6.714], [1.718, 0.136, 6.714], [1.718, 6.5, 6.714], [2.73, 4.236, 8.074], [2.73, 10.6, 8.074], [3.788, 1.054, 8.074], [3.788, 7.418, 8.074], [1.644, 2.139, 8.891], [1.644, 8.503, 8.891], [0.527, 5.321, 8.892], [0.527, 11.685, 8.892], [0.281, 0.831, 10.19], [0.281, 7.196, 10.19], [1.89, 4.013, 10.19], [1.89, 10.378, 10.19], [3.969, 3.042, 10.198], [3.969, 9.407, 10.198], [2.55, 6.225, 10.198], [2.55, 12.589, 10.198], [0.514, 5.308, 11.468], [0.514, 11.672, 11.468], [1.66, 2.126, 11.468], [1.66, 8.49, 11.468], [3.838, 1.056, 12.337], [3.838, 7.421, 12.336], [2.681, 4.238, 12.336], [2.681, 10.603, 12.338], [4.067, 5.53, 13.606], [4.068, 11.894, 13.608], [2.451, 2.347, 13.608], [2.451, 8.713, 13.608], [0.375, 3.318, 13.602], [0.375, 9.684, 13.602], [1.798, 0.137, 13.603], [1.798, 6.502, 13.603], [2.703, 4.223, 14.904], [2.705, 10.588, 14.912], [3.816, 1.041, 14.91], [3.818, 7.408, 14.906], [1.62, 2.125, 15.73], [1.62, 8.493, 15.728], [0.553, 5.307, 15.724], [0.555, 11.672, 15.725], [0.312, 0.807, 17.039], [0.315, 7.168, 17.034], [1.862, 3.991, 17.035], [1.858, 10.352, 17.044], [3.915, 3.038, 17.075], [3.919, 9.399, 17.082], [2.608, 6.217, 17.068], [2.593, 12.592, 17.081], [0.577, 5.328, 18.272], [0.542, 11.688, 18.26], [1.602, 2.164, 18.282], [1.615, 8.487, 18.271], [3.767, 1.473, 20.752], [1.604, 0.202, 20.742], [3.748, 4.023, 20.729], [1.592, 2.746, 20.684], [3.751, 6.583, 20.742], [1.591, 5.301, 20.699], [3.765, 9.126, 20.738], [1.591, 7.856, 20.688], [3.765, 11.664, 20.708], [1.607, 10.399, 20.76], [0.899, 1.488, 22.749], [3.069, 0.206, 22.756], [0.894, 4.027, 22.732], [3.06, 2.756, 22.751], [0.897, 6.575, 22.736], [3.064, 5.301, 22.751], [0.895, 9.114, 22.752], [3.059, 7.849, 22.751], [0.889, 11.668, 22.761], [3.074, 10.395, 22.756], [2.385, 1.483, 24.791], [0.212, 0.21, 24.791], [2.385, 4.029, 24.791], [0.212, 2.756, 24.791], [2.385, 6.575, 24.791], [0.212, 5.302, 24.791], [2.385, 9.12, 24.791], [0.212, 7.848, 24.791], [2.385, 11.666, 24.791], [0.212, 10.393, 24.791], [3.834, 1.483, 26.847], [1.661, 0.21, 26.847], [3.834, 4.029, 26.847], [1.661, 2.756, 26.847], [3.834, 6.575, 26.847], [1.661, 5.302, 26.847], [3.834, 9.12, 26.847], [1.661, 7.848, 26.847], [3.834, 11.666, 26.847], [1.661, 10.393, 26.847]]}, "run_times": ["search of a film's placings with PET-MAD (104 atoms): 38 s on 16 vCPUs (AMD EPYC).", "r²SCAN+rVV10 relaxation of a slab, 5 runs (40 to 104 atoms): 25 to 360 s each on 16 vCPUs (AMD EPYC, Intel Xeon).", "r²SCAN+rVV10 levels of a slab (104 atoms): 77 s on 16 vCPUs (AMD EPYC)."]}